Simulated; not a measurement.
{"formula": "Ba4MgSi2N6", "space_group": "Fddd", "property": "Seebeck coefficient against doping and temperature", "of": {"carriers": "holes"}, "method": {"name": "Boltzmann equation at a constant relaxation time, on r²SCAN's bands with spin–orbit coupling", "program": "The DFT code and BoltzTraP2 26.3.1", "known_error": "In our only tests with gaps over 1 eV in r²SCAN, on three oxides and TiCoSb, whose gaps reach 2.2 eV, it fell short of all 14 measured coefficients, typically by a third. Our checks add no k-points between the lines that a note describes, so a value can occasionally be off by several times what they show, above all where many bands cross near an edge, as in a supercell."}, "notes": ["Each mass is that of one parabolic band with as many holes and the same conductivity or Seebeck coefficient.", "The values without an axis are for grains of all orientations side by side.", "While one sign of carrier conducts, the coefficient depends on how the relaxation time changes with energy, and not on its length. The second set of values has scattering in proportion to the density of states, which in doped crystals missed measurements by more, nearly always falling short, and sometimes had the wrong sign.", "Doping only moves the Fermi level in the static crystal's bands, which is crude at 10²¹ per cm³. Phonon drag and polarons are left out, and whether the crystal can be so doped or so heated isn't calculated.", "The remaining notes are on the crystal's structure and ground state.", "The gap in r²SCAN is typically 20 to 30% too narrow, by our tests."], "caution": "Some of these results are doubtful; see the notes after them.", "structure": {"origin_choice": 2, "cell": {"a": 7.89, "b": 11.363, "c": 20.414}, "sites": [["Ba", "16g", 0.125, 0.125, 0.2938], ["Ba", "16g", 0.125, 0.125, 0.4749], ["Mg", "8a", 0.125, 0.125, 0.125], ["Si", "16e", 0.4671, 0.125, 0.125], ["N", "16f", 0.125, 0.5099, 0.125], ["N", "32h", 0.0855, 0.3705, 0.4431]], "relaxed_in": "r²SCAN", "starting_structure": "a calculated one from the Materials Project"}, "values": {"net_doping_per_cm3": [1e+18, 1e+19, 1e+20, 1e+21], "seebeck_coefficient_microvolt_per_K": {"300 K": [713, 515, 318, 129], "600 K": [769, 571, 372, 173], "900 K": [795, 597, 398, 198]}, "seebeck_coefficient_with_scattering_by_density_of_states_microvolt_per_K": {"300 K": [675, 478, 285, 119], "600 K": [750, 551, 353, 157], "900 K": [779, 581, 383, 184]}, "seebeck_coefficient_by_axis_microvolt_per_K": {"a": {"300 K": [722, 524, 327, 133], "600 K": [774, 575, 377, 176], "900 K": [797, 599, 400, 199]}, "b": {"300 K": [710, 511, 314, 125], "600 K": [766, 567, 369, 170], "900 K": [793, 594, 396, 196]}, "c": {"300 K": [null, null, null, null], "600 K": [null, null, null, null], "900 K": [null, null, null, 199]}}, "conductivity_over_relaxation_time_1e18_per_ohm_m_s": {"300 K": [0.013, 0.13, 1.3, 12], "600 K": [0.011, 0.11, 1.1, 10], "900 K": [0.0089, 0.089, 0.89, 8.3]}, "conductivity_over_relaxation_time_by_axis_1e18_per_ohm_m_s": {"a": {"300 K": [0.016, 0.16, 1.6, 15], "600 K": [0.014, 0.14, 1.4, 13], "900 K": [0.011, 0.11, 1.1, 11]}, "b": {"300 K": [0.018, 0.18, 1.8, 16], "600 K": [0.015, 0.15, 1.5, 14], "900 K": [0.012, 0.12, 1.2, 11]}, "c": {"300 K": [null, null, null, null], "600 K": [null, null, null, null], "900 K": [null, null, null, 3.3]}}, "undoped_seebeck_coefficient_microvolt_per_K": {"900 K": -582}, "undoped_seebeck_coefficient_with_scattering_by_density_of_states_microvolt_per_K": {"900 K": -1007}, "undoped_seebeck_coefficient_by_axis_microvolt_per_K": {"a": {"900 K": -618}, "b": {"900 K": -188}, "c": {"900 K": -895}}, "undoped_conductivity_over_relaxation_time_1e18_per_ohm_m_s": {"900 K": 9.6e-05}, "undoped_conductivity_over_relaxation_time_by_axis_1e18_per_ohm_m_s": {"a": {"900 K": 0.00013}, "b": {"900 K": 7.6e-05}, "c": {"900 K": 8.1e-05}}, "undoped_carriers_of_each_sign_per_cm3": {"900 K": 2600000000000000.0}, "fermi_level_below_the_valence_band_top_eV": {"300 K": [-0.15, -0.09, -0.03, 0.05], "600 K": [-0.36, -0.24, -0.12, 0.02], "900 K": [-0.58, -0.4, -0.22, -0.03]}, "conductivity_mass_in_electron_masses": {"300 K": [2.2, 2.2, 2.2, 2.3], "600 K": [2.6, 2.6, 2.6, 2.8], "900 K": [3.2, 3.2, 3.2, 3.4]}, "seebeck_mass_in_electron_masses": {"300 K": [5.5, 5.5, 5.5, 5.0], "600 K": [4.2, 4.2, 4.2, 3.8], "900 K": [3.4, 3.4, 3.4, 3.1]}, "highest_power_factor_over_relaxation_time_1e10_W_per_m_K2_s": {"300 K": 22, "600 K": 31, "900 K": 32}, "doping_at_that_power_factor_per_cm3": {"300 K": 6e+20, "600 K": 9e+20, "900 K": 1e+21}, "seebeck_coefficient_at_that_power_factor_microvolt_per_K": {"300 K": 169, "600 K": 186, "900 K": 198}, "gap_of_these_bands_eV": 1.93}, "ground_state": {"method": "r²SCAN", "program": "dft", "energy_above_hull_meV_per_atom": 0, "magnetic_order": "none"}, "notes_on_the_results": {"notes": ["The bands have a gap of 1.93 eV, against a gap of 1.93 eV without spin–orbit coupling.", "Within 0.3 eV of their top, the valence bands have maxima at a point near k = (0.47, 0, 0.4) (2 valleys), at a point near k = (0.45, 0.05, 0.02) (2 valleys, 0.04 eV lower) and at a point near k = (0.47, 0, 1) (2 valleys, 0.06 eV lower). Here k is in the reciprocal axes of the conventional cell. Valleys with a barrier of under 15 meV between them count as one. Where two bands cross, the interpolation can make the crossing look like a valley.", "The sums count the calculated bands' states within 1.2 eV of the band edges, with BoltzTraP2's limit on the Fermi function's argument (fd._FD_XMAX) set to 60. For the second set, our script finds the mean squared velocity at each energy in bins of 0.005 meV, on up to eight randomly shifted k-meshes.", "BoltzTraP2 interpolated the bands from 920 k-points that symmetry leaves distinct, and misses further points near the edges by about 1 meV. The crystal's lattice planes lie up to 10.2 Å apart, so each k-point near a band edge was put on a line of 16 across the zone, at right angles to those planes. As a check, the sums were repeated with lines of half as many, and with a Fourier series that is smoother from one line to the next, each time with other random shifts. That changes the given tables of Seebeck coefficients and conductivities by 5% or less, with a coefficient's size taken as at least 86 μV/K and at most 500. Any that it changes by over 5%, or doesn't give, is null, as is an axis's coefficient wherever its conductivity is. So is any mass or power factor that rests on one, or itself changes by over 10%, or whose best doping isn't settled.", "The undoped values hang on the gap, and the coefficient above all on the assumption that electrons and holes have the same relaxation time. At 900 K they hold only for a perfect crystal, since a real one's defects can outnumber so few carriers. At 300 and 600 K so few carriers cross the gap that they aren't given.", "The highest power factor is sought among the dopings of 10¹⁷ to 10²¹ per cm³ that give the coefficient the carriers' own sign, and leave the Fermi level within 0.5 eV of the gap. At 900 K it is still rising at one of those limits."]}, "run_times": {"this_property": ["r²SCAN+SOC single point with band energies, 8 runs (26 atoms, 24 k-points): from 24 s (bands at 9 k-points) to 2.9 min (bands at 174 k-points) on 16 vCPUs, summing to 15 min.", "BoltzTraP2, band interpolation and Boltzmann transport, 3 runs (26 atoms, 22 bands): from 28 s to 42 s (both of those: 920 irreducible k-points) on 4 vCPUs (Intel Xeon), summing to 1.8 min.", "BoltzTraP2, band interpolation and search for valleys (26 atoms, 22 bands, 233 irreducible k-points): 6 s on 4 vCPUs (AMD EPYC).", "Together these used 4.2 vCPU-hours."]}}